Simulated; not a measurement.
{"formula": "MgSiO3", "space_group": "Cmcm", "property": "refractive index and optical absorption", "method": {"name": "r²SCAN by independent particles, moved to HSE06's gap, without excitons, local fields, phonons or spin–orbit coupling", "program": "dft", "known_error": "In our tests on 54 crystals with direct gaps over 1.2 eV, it missed the refractive index measured below the gap by 3% on average, while Abbe numbers were about a quarter too high, and absorption near the edge was often only half the measured."}, "notes": ["The onsets share the error of HSE06's gap. In our tests on 19 crystals other than halides to which it gave over 6 eV, HSE06 missed the measured gap, mostly an edge of absorption, by 0.65 eV on average, and was usually too narrow.", "The remaining notes are on the crystal's structure and ground state.", "The gap in r²SCAN is typically 20 to 30% too narrow, by our tests."], "structure": {"cell": {"a": 2.685, "b": 9.093, "c": 6.656}, "sites": [["Mg", "4c", 0, 0.2601, 0.25], ["Si", "4a", 0, 0, 0], ["O", "4c", 0, 0.9272, 0.25], ["O", "8f", 0, 0.3739, 0.5557]], "relaxed_in": "r²SCAN", "starting_structure": "a calculated one from the Materials Project"}, "values": {"refractive_index_at_long_wavelengths": 1.75, "electronic_permittivity": 3.05, "refractive_index_at_589_nm": 1.76, "refractive_index_at_589_nm_by_polarisation": {"along a": 1.78, "along b": 1.76, "along c": 1.74}, "birefringence_at_long_wavelengths": 0.032, "birefringence_at_589_nm": 0.032, "abbe_number": 92, "onset_of_direct_absorption_at_1_per_μm_eV": 7.06, "onset_above_band_gap_eV": 0.03, "onset_of_direct_absorption_at_10_per_μm_eV": 8.23, "direct_absorption_at_589_nm_per_μm": 0, "efficiency_of_an_ideal_solar_cell_0.5_μm_thick_by_direct_absorption_percent": 0.0}, "measured": ["Measured on MgSiO3 (Pbca): electronic permittivity 2.66 (along c, 60 K, polarised infrared reflectance).", "Measured on MgSiO3 (Pbca): electronic permittivity 2.76 (along a, 60 K, polarised infrared reflectance).", "Measured on MgSiO3 (enstatite (orthorhombic)): refractive index 1.65 (at 589 nm, single value).", "Measured on MgSiO3 (clinoenstatite): refractive index 1.66 (at 589 nm, single listed index).", "Measured on MgSiO3 (clinoenstatite, P21/c): refractive index 1.66 (at 589 nm).", "Measured on MgSiO3 (clinoenstatite): refractive index 1.654 (at 589 nm, single value for biaxial crystal).", "Measured on MgSiO3 (phase not stated): refractive index 1.65 (at 589 nm).", "Measured on MgSiO3 (enstatite): refractive index 1.66 (at 589 nm, single listed value).", "Measured on MgSiO3 (enstatite, Pbca): size of the birefringence 0.01 (at 589 nm).", "Measured on MgSiO3 (enstatite, Pbca): size of the birefringence 0.009 (single crystal, at 589 nm, natural gem mineral).", "Measured on MgSiO3 (enstatite, Pbca): size of the birefringence 0.009 (single crystal, at 589 nm, natural mineral, gamma minus alpha)."], "ground_state": {"method": "r²SCAN", "program": "dft", "energy_above_hull_meV_per_atom": 246, "magnetic_order": "none"}, "notes_on_the_results": {"notes": ["Every transition is moved up by 1.01 eV, which makes the least direct gap 7.03 eV, as in HSE06. That is also its band gap.", "The transition across r²SCAN's least direct gap, at Γ, is allowed: its Kane energy 2|p|²/m is 4.71 eV, as a mean over polarisations (6.1 along a, 0.00 along b and 8.1 along c). That is summed over the 2 transitions within about 0.03 eV of the lowest.", "Some polarisation reaches 1 per μm at 7.04 eV, and at 7.65 eV all of them do, a spread of 0.61 eV. By axis, it is first reached at 7.05 eV along a, 7.65 eV along b and 7.04 eV along c.", "The remaining notes are on the crystal's structure and ground state.", "The crystal lies 246 meV per atom above another structure of this formula, a measured one (COD 1548551) in space group P2_1/c."]}, "run_times": {"this_property": ["HSE06 single point with band energies (10 atoms, 81 k-points, bands at 6 k-points): 9 s on 16 vCPUs (AMD EPYC).", "r²SCAN single point with independent-particle optics, 2 runs (10 atoms, 270 k-points): 8 s (1 k-point for the optics, 17 empty bands) and 65 s (24 empty bands) on 4 vCPUs (AMD EPYC).", "Together these used 7.3 vCPU-minutes."]}}